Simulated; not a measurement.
{"formula": "CaEuV2O6", "space_group": "Pmn2_1", "property": "band gap", "method": {"name": "HSE06, without phonons or spin–orbit coupling", "program": "dft", "known_error": "In our tests HSE06 left no gap in two magnets that are measured to have one of about 1 eV or more."}, "notes": ["The calculation keeps the crystal's symmetry, so it could miss a gap that needs orbitals or charges to order, or atoms to pair.", "The remaining notes are on the crystal's structure and ground state.", "r²SCAN puts Eu's filled 4f levels too high, which narrows the gap of a compound of divalent Eu or closes it, and its volume can be 5% too small. It also binds trivalent Eu too weakly, by about 0.6 eV for each Eu atom beyond its usual error, in our test against measurement.", "r²SCAN+U can choose the wrong magnetic order, or give one to a crystal that really has none."], "caution": "Some of these results are doubtful; see the notes after them.", "values": {"band_gap_eV": 0.0, "sizes_of_the_largest_moments_within_atomic_spheres_μB": {"Eu": 6.26, "V": 1.02}}, "structure": {"cell": {"a": 7.732, "b": 5.387, "c": 5.331}, "sites": [["Ca", "2a", 0, 0.2119, 0], ["Eu", "2a", 0, 0.7191, 0.4935], ["V", "4b", 0.2495, 0.25, 0.4962], ["O", "2a", 0, 0.2605, 0.5635], ["O", "2a", 0, 0.7642, 0.9345], ["O", "4b", 0.2168, 0.4543, 0.2133], ["O", "4b", 0.2194, 0.9572, 0.276]], "relaxed_in": "r²SCAN+U (U = 1 eV on V)", "starting_structure": "a guess, made by putting other elements into another crystal's structure, and relaxing or resizing it with learned potentials"}, "ground_state": {"method": "r²SCAN+U", "program": "dft", "energy_above_hull_meV_per_atom": 0, "band_gap_eV": 0.0, "magnetic_order": "ferrimagnetic", "kind_of_order_is_decided_in_this_method": false}, "notes_on_the_results": {"notes": ["Those differ slightly, which adds to the error of any difference between the runs, and can by itself fail a check.", "Neither spin has a gap at the Fermi level in HSE06.", "The remaining notes are on the crystal's structure and ground state.", "Learned potentials relaxed some other structures of this formula and put them higher, and DFT didn't calculate them, so one may still be lower.", "Its Eu has a moment of about 6 μB, which marks it as trivalent, or nearly so. The real trivalent ion has no moment in its ground state, since its orbital moment, which is left out here, cancels its spin. r²SCAN+U also puts its one empty majority-spin 4f level at or just above the Fermi level, which closes any real gap or makes it far too narrow.", "The magnetic order is undecided, since the lowest states are too close to rank with confidence.", "In its magnetic order, a distortion shifts atoms by up to 0.01 Å, which is averaged out in the structure that is given.", "The crystal comes out as a metal with its U, which suits insulators: a U favours moments, and an order of charges or orbitals that would open a gap can be missed."]}, "run_times": {"this_property": ["HSE06 single point with band energies, 2 runs (20 atoms, 64 k-points, bands at 2 k-points, spin-polarised): 3.2 to 5.2 min each on 16 vCPUs (Intel Xeon).", "PBEsol+U single point (20 atoms, 12 k-points, spin-polarised): 41 s on 4 vCPUs (Intel Xeon).", "PBEsol+U search for the lowest filling of the orbitals (20 atoms, 12 k-points, spin-polarised, light settings): 7.9 min on 4 vCPUs (Intel Xeon).", "PBEsol+U single point (20 atoms, 12 k-points, spin-polarised): 18 s on 4 vCPUs (Intel Xeon).", "Together these used 2.8 vCPU-hours."]}}